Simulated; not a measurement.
{"material": "amorphous Zr₇₁Y₁₅Si₁₄ oxide", "family": "amorphous high-κ oxides", "design": {"base": "Zr", "second": "Si", "second_percent": 14, "third": "Y", "third_percent": 15, "fourth": null, "fourth_percent": 0, "nitrogen": 0}, "nominal_atomic_percent": {"O": 65.81, "Si": 4.79, "Y": 5.13, "Zr": 24.27}, "method": "One cell of this glass, which learned potentials quenched from the melt and DFT then relaxed. One cell's values scatter about the glass's. Springs kept the hot anions from pairing. So fast a quench leaves more disorder than a real glass has, and the composition may really crystallise or unmix. VASP then calculated the cells in r²SCAN+rVV10 at one k-point, without spin. A cell counts as relaxed if no force is over 0.15 eV/Å. A learned potential proposes how the ions follow a strain or a field, and directions in which it slides are pinned. That can leave one cell's modulus a fifth too high. The moduli are Voigt's averages, an upper bound. Neighbours are counted within 1.32 times the cation's usual distance to its three nearest anions, and their means are over the cations. The mean bond length averages each kind of bond's median. The formation energy is from the elements' crystals and molecules, whose runs had their own cutoff and k-meshes, with no correction. The electrons' responses are plain r²SCAN's. The spectrum is of independent electrons on a finer mesh, with the empty bands raised by HSE06's shift. Tauc's line is fitted where α is 30,000 to 200,000 per cm, and no gap is given where it ends well below the cells' lowest transitions. The index is at 633 nm, from ε∞ in a finite field, with that spectrum's dispersion.", "check_against_measurements": {"summary": "Against measurements on dense films and bulk glasses of oxides and oxynitrides, this method's mean error, and its root-mean-square error in a change, were: density 1% low and 5% (45 cases); Young's modulus 18% low and 21% (29 cases); index 1% high and 3% (34 cases); dielectric constant κ 3% low and 37% (76 cases); Tauc gap 13% low and 23% (31 cases, and 1 with no value). Over amorphous materials of all sorts, they were 1% high and 2% for 50 bond lengths, and 1% high and 13% for 53 coordination numbers. No formation energy or thermal conductivity was compared.", "properties": {"density": {"bar": "met", "least_change_taken_as_resolved": "12%"}, "Young's modulus": {"bar": "missed, with an error in a change of 21% (23% among films), against a bar of 11% and 64% for predicting no change", "least_change_taken_as_resolved": "26%"}, "refractive index": {"bar": "missed, with an error in a change of 4.1% among films, against a bar of 3.5% and 19% for predicting no change", "least_change_taken_as_resolved": "7%"}, "dielectric constant κ": {"bar": "missed, with an error in a change of 37% (45% among films), against a bar of 15% and 90% for predicting no change", "least_change_taken_as_resolved": "57%"}, "Tauc gap": {"bar": "missed, with an error in a change of 23%, against a bar of 9% and 39% for predicting no change", "least_change_taken_as_resolved": "26%"}, "mean bond length": {"bar": "missed, with an error in a change of 2.7% among films, against a bar of 2% and 22% for predicting no change", "least_change_taken_as_resolved": "4%"}, "mean coordination number": {"bar": "missed, with an error in a change of 13% (15% among films), against a bar of 10% and 69% for predicting no change", "least_change_taken_as_resolved": "17%"}}}, "known_limit": "In the comparison with measurements, five of nine films with much La or Zr had a calculated κ of 1.6 to 1.8 times the measured one, though two of LaLuO₃ had a third too little. So a rise in κ that comes from adding either may not be real.", "atoms_in_the_cell": {"O": 66, "Si": 5, "Y": 4, "Zr": 25}, "density_g_per_cm3": 4.779, "youngs_modulus_gpa": 111.682, "mean_coordination": 6.0, "mean_bond_length_angstrom": 2.106, "formation_energy_ev_per_atom": -3.539, "static_dielectric_constant": 16.766, "refractive_index": 2.034, "tauc_gap_ev": 5.103, "bulk_modulus_gpa": 110.563, "shear_modulus_gpa": 41.934, "electronic_dielectric_constant": 4.006, "hse06_gap_between_levels_at_gamma_ev": 4.958, "failures": [], "structure_from_the_learned_potential": {"cubic_cell_side_angstrom": 11.012, "positions_angstrom": {"O": [[3.479, 4.985, 5.932], [9.212, 9.97, 7.577], [8.23, 1.332, 7.498], [4.449, 4.564, 8.671], [6.166, 6.442, 7.738], [3.292, 9.218, 8.823], [3.346, 8.207, 2.712], [5.676, 9.171, 2.96], [1.157, 7.471, 10.828], [8.53, 4.657, 2.649], [9.216, 3.945, 6.303], [10.09, 1.021, 5.941], [6.267, 5.181, 10.558], [5.281, 6.955, 4.293], [7.829, 10.196, 1.226], [9.11, 6.532, 10.479], [4.803, 9.022, 0.624], [2.117, 4.981, 9.974], [8.036, 4.952, 8.417], [5.09, 0.423, 0.584], [0.142, 10.869, 10.114], [3.944, 3.138, 0.619], [0.19, 7.019, 6.441], [2.345, 7.869, 5.381], [2.964, 4.855, 3.289], [3.924, 6.51, 0.659], [0.403, 2.301, 3.628], [10.974, 8.473, 8.772], [6.91, 7.654, 0.497], [2.268, 9.845, 0.585], [10.382, 9.37, 1.294], [10.8, 4.678, 3.966], [8.692, 9.187, 10.026], [6.027, 0.254, 9.139], [10.464, 6.584, 1.652], [6.351, 4.934, 5.704], [4.736, 2.753, 4.342], [9.007, 3.775, 0.218], [9.108, 1.273, 9.888], [8.645, 6.428, 5.416], [9.373, 10.571, 3.978], [5.802, 5.299, 2.359], [1.339, 10.951, 7.954], [6.296, 2.526, 1.54], [6.179, 8.614, 9.15], [5.717, 2.316, 6.963], [8.298, 7.777, 2.819], [0.719, 4.041, 1.167], [0.258, 7.538, 3.985], [1.612, 1.38, 5.7], [7.597, 8.969, 5.273], [1.594, 10.322, 3.038], [3.758, 0.124, 6.749], [10.56, 4.978, 8.971], [5.154, 8.533, 6.355], [3.705, 1.368, 2.287], [6.936, 2.75, 9.009], [2.717, 2.187, 7.964], [6.908, 0.474, 4.342], [9.856, 1.511, 1.736], [6.352, 0.001, 6.779], [4.069, 10.609, 4.198], [10.69, 2.541, 8.091], [0.779, 4.505, 6.474], [0.412, 9.702, 5.659], [8.652, 7.434, 7.96]], "Si": [[0.724, 8.184, 5.463], [4.848, 1.888, 1.212], [9.419, 8.725, 8.597], [6.654, 1.352, 8.013], [2.345, 0.9, 7.095]], "Y": [[2.411, 4.209, 7.886], [1.698, 5.668, 4.862], [2.306, 3.045, 2.473], [1.173, 8.308, 1.921]], "Zr": [[5.152, 1.022, 5.246], [9.64, 0.09, 0.443], [6.706, 7.098, 5.899], [4.943, 9.758, 7.926], [0.239, 5.704, 10.754], [6.353, 9.864, 10.778], [6.169, 4.288, 7.67], [3.698, 10.257, 1.929], [4.021, 4.912, 10.616], [9.017, 3.255, 9.223], [10.146, 3.417, 2.169], [7.23, 6.776, 9.501], [10.777, 2.942, 5.721], [9.517, 6.272, 3.623], [1.553, 9.343, 9.738], [8.995, 7.958, 0.866], [8.307, 10.893, 5.909], [9.798, 5.673, 7.166], [4.796, 4.73, 4.394], [7.107, 4.287, 1.187], [5.231, 7.329, 1.891], [10.396, 0.612, 8.287], [4.075, 8.666, 4.638], [0.326, 0.17, 4.258], [7.583, 9.718, 3.314]]}}, "structure_relaxed_by_dft": {"cubic_cell_side_angstrom": 11.002, "positions_angstrom": {"O": [[3.468, 4.998, 5.924], [9.208, 9.957, 7.567], [8.243, 1.33, 7.505], [4.434, 4.55, 8.658], [6.149, 6.426, 7.737], [3.307, 9.196, 8.836], [3.337, 8.197, 2.726], [5.654, 9.169, 2.975], [1.157, 7.447, 10.822], [8.52, 4.658, 2.662], [9.203, 3.938, 6.333], [10.044, 1.051, 5.881], [6.259, 5.17, 10.541], [5.28, 6.955, 4.281], [7.845, 10.167, 1.222], [9.095, 6.52, 10.469], [4.803, 9.015, 0.631], [2.105, 4.969, 9.985], [8.03, 4.95, 8.422], [5.138, 0.425, 0.585], [0.146, 10.836, 10.1], [3.975, 3.143, 0.603], [0.158, 7.034, 6.412], [2.322, 7.922, 5.388], [2.948, 4.888, 3.283], [3.913, 6.521, 0.657], [0.448, 2.331, 3.641], [10.965, 8.427, 8.752], [6.901, 7.637, 0.502], [2.274, 9.817, 0.578], [10.393, 9.337, 1.27], [10.786, 4.68, 3.985], [8.679, 9.159, 10.012], [6.028, 0.251, 9.13], [10.445, 6.555, 1.659], [6.331, 4.931, 5.693], [4.651, 2.753, 4.309], [9.021, 3.766, 0.235], [9.134, 1.279, 9.9], [8.625, 6.404, 5.421], [9.34, 10.58, 3.926], [5.776, 5.281, 2.352], [1.334, 10.919, 7.935], [6.314, 2.532, 1.569], [6.174, 8.602, 9.142], [5.714, 2.319, 6.946], [8.271, 7.759, 2.824], [0.738, 4.041, 1.197], [0.247, 7.55, 3.967], [1.595, 1.37, 5.691], [7.604, 8.962, 5.267], [1.592, 10.321, 3.024], [3.749, 0.101, 6.723], [10.55, 4.946, 8.974], [5.156, 8.523, 6.347], [3.704, 1.363, 2.245], [6.94, 2.746, 9.004], [2.728, 2.166, 7.953], [6.881, 0.477, 4.33], [9.948, 1.484, 1.77], [6.356, 0.012, 6.77], [4.06, 10.619, 4.175], [10.707, 2.52, 8.067], [0.769, 4.528, 6.484], [0.335, 9.727, 5.624], [8.627, 7.424, 7.942]], "Si": [[0.695, 8.214, 5.447], [4.873, 1.893, 1.198], [9.411, 8.705, 8.581], [6.654, 1.353, 8.006], [2.338, 0.883, 7.08]], "Y": [[2.388, 4.192, 7.904], [1.696, 5.697, 4.877], [2.333, 3.038, 2.504], [1.193, 8.276, 1.922]], "Zr": [[5.13, 1.038, 5.229], [9.655, 0.08, 0.463], [6.7, 7.086, 5.899], [4.942, 9.741, 7.92], [0.238, 5.677, 10.764], [6.359, 9.846, 10.771], [6.163, 4.288, 7.67], [3.7, 10.261, 1.926], [4.02, 4.918, 10.602], [9.031, 3.251, 9.21], [10.152, 3.42, 2.189], [7.22, 6.767, 9.504], [10.776, 2.952, 5.719], [9.499, 6.274, 3.625], [1.551, 9.305, 9.733], [8.985, 7.94, 0.874], [8.301, 10.889, 5.902], [9.788, 5.676, 7.172], [4.783, 4.742, 4.373], [7.113, 4.3, 1.19], [5.215, 7.326, 1.895], [10.39, 0.598, 8.285], [4.067, 8.678, 4.633], [0.297, 0.197, 4.201], [7.564, 9.718, 3.316]]}}, "run_times": ["melt and quench on the learned potential PET-MAD-S 1.6 (with VASP's single points, to correct its pressure), 6 runs (97 to 102 atoms): 5,458 to 5,851 s each on 4 vCPUs (AMD EPYC).", "r²SCAN+rVV10 relaxation in VASP, 6 runs (97 to 102 atoms): 229 to 940 s each on 16 vCPUs (AMD EPYC).", "r²SCAN response to a field in VASP, 4 runs (97 to 102 atoms): 972 to 1,698 s each on 16 vCPUs (AMD EPYC).", "r²SCAN+rVV10 force constants in VASP, 4 runs (97 to 102 atoms): 439 to 957 s each on 16 vCPUs (AMD EPYC, Intel Xeon).", "r²SCAN+rVV10 elastic constants in VASP, 6 runs (97 to 102 atoms): 633 to 1,439 s each on 16 vCPUs (AMD EPYC, Intel Xeon).", "HSE06 levels in VASP, 4 runs (97 to 102 atoms): 196 to 360 s each on 16 vCPUs (AMD EPYC, Intel Xeon).", "r²SCAN optical spectrum in VASP, 4 runs (97 to 102 atoms): 664 to 1,038 s each on 16 vCPUs (AMD EPYC, Intel Xeon)."]}